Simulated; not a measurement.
{"formula": "Sc2VInN", "space_group": "P4/mmm", "property": "relaxed structure and formation energy", "method": {"name": "r²SCAN", "program": "dft", "known_error": "On magnetic metals in our tests, it missed measured formation enthalpies by 0.08 eV per atom and volumes by 2% on average. Its competing phases and elements may have used any of our builds. Put on one zero, their energies agreed within 0.13 meV per atom in nine of ten, but about one magnetic run in fifty ended in another state."}, "notes": ["A learned potential took the relaxation's first steps, and DFT finished it. No distortion of lower symmetry was looked for, except any that an order of spins or orbitals brings, so the crystal may be unstable against one.", "The hull is built from a list of measured and predicted phases of these elements, in the same method. Most of those were relaxed by a learned potential and then loosely by DFT, which in a few left the potential's cell as it was.", "In our tests the cohesive energies of 22 transition metals missed by 0.4 eV per atom on average, and a compound carries its elements' errors in proportion.", "The states at the Fermi level are averaged over about 0.1 eV.", "Our list of phases has no other structure of this formula, so none was compared.", "r²SCAN can give a metal moments that are too large, or that the real one lacks, and can choose the wrong order."], "values": {"formation_energy_eV_per_atom": -1.06, "energy_above_hull_meV_per_atom": 38, "cohesive_energy_eV_per_atom": 5.04, "band_gap_eV": 0.0, "states_at_fermi_level_per_eV_per_atom": 0.37, "unenhanced_sommerfeld_coefficient_mJ_per_K2_per_mol_of_atoms": 0.86, "density_g_per_cm3": 5.47, "volume_Å3_per_atom": 16.37, "magnetic_order": "antiferromagnetic", "kind_of_order_is_decided_in_this_method": true, "net_moment_μB_per_formula_unit": 0.0, "dimensions_of_bonding": 3, "is_polar": false, "nearest_neighbours_Å": {"V–N": 2.08, "Sc–N": 2.22, "Sc–In": 3.04}, "neighbours": {"Sc": "2 N at 2.22 Å (180° apart), 4 V at 3.04 Å, 4 In at 3.04 Å and 4 Sc at 3.13 Å", "V": "2 N at 2.08 Å (180° apart), 8 Sc at 3.04 Å and 4 In at 3.13 Å", "In": "8 Sc at 3.04 Å and 4 V at 3.13 Å [cuboctahedron]", "N": "2 V at 2.08 Å and 4 Sc at 2.22 Å [NV₂Sc₄ octahedron]"}, "lowest_mixture_of_other_formulas": [{"formula": "Sc3InN", "space_group": "Pm-3m", "share_of_atoms": 0.333, "formation_energy_eV_per_atom": -1.271, "structure_is_from": "the Materials Project"}, {"formula": "ScN", "space_group": "Fm-3m", "share_of_atoms": 0.267, "formation_energy_eV_per_atom": -2.18, "structure_is_from": "the Materials Project"}, {"formula": "ScIn2", "space_group": "Cmmm", "share_of_atoms": 0.2, "formation_energy_eV_per_atom": -0.467, "structure_is_from": "the Materials Project"}, {"formula": "V", "share_of_atoms": 0.2}], "energy_above_that_mixture_meV_per_atom": 38}, "structure": {"cell": {"a": 4.432, "c": 4.167}, "sites": [["Sc", "2e", 0, 0.5, 0.5], ["V", "1a", 0, 0, 0], ["In", "1c", 0.5, 0.5, 0], ["N", "1b", 0, 0, 0.5]], "relaxed_in": "r²SCAN", "before_relaxation": {"source": "a calculated one from the Alexandria database", "space_group": "P4/mmm", "cell": {"a": 4.529, "c": 3.989}, "sites": [["Sc", "2e", 0, 0.5, 0.5], ["V", "1a", 0, 0, 0], ["In", "1c", 0.5, 0.5, 0], ["N", "1b", 0, 0, 0.5]]}}, "notes_on_the_results": {"notes": ["The formation energy is relative to hcp Sc (ferromagnetic in r²SCAN, unlike the real metal; the moments lower that metal by about 40 meV per Sc atom), bcc V, tetragonal In and N₂ molecules."]}, "run_times": {"relaxation_and_ground_state": ["The learned potential PET-OMat, first guess at the structure, which DFT may not use (5 atoms): 9 s on 4 vCPUs (AMD EPYC).", "r²SCAN single point, 13 runs: from 8 s (5 atoms, 108 k-points, spin-polarised) to 41 s (10 atoms, 512 k-points, spin-polarised) on 4 vCPUs (Intel Xeon), summing to 5.1 min.", "r²SCAN single point, 3 runs (20 atoms, spin-polarised, light settings): from 17 s (126 k-points) to 22 s (180 k-points) on 16 vCPUs, summing to 57 s.", "r²SCAN relaxation (5 atoms, 490 k-points, spin-polarised, 12 steps): 50 s on 4 vCPUs (Intel Xeon).", "r²SCAN relaxation, 4 runs (spin-polarised): from 9 s (10 atoms, 216 k-points, 6 steps) to 17 s (5 atoms, 1,024 k-points, 5 steps) on 16 vCPUs, summing to 48 s.", "r²SCAN single point with band energies (10 atoms, 512 k-points, bands at 144 k-points, spin-polarised): 19 s on 16 vCPUs (Intel Xeon).", "Together these used 57 vCPU-minutes."]}}